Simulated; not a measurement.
{"material": "amorphous SiO₂/largely crystalline HfO₂ with an oxide layer of 50% Ac and 50% Tl, at 3.6×10¹⁴ cations/cm²", "family": "thinner and thicker dipole layers between amorphous silica and largely crystalline hafnia", "design": {"dopant": "Ac", "codopant": "Tl", "share": 50, "cations": 4}, "added_cations_1e14_per_cm2": {"Ac": 1.81, "Tl": 1.81}, "method": "Learned potentials made this structure. NEP89 quenched the two films, and PET-MAD relaxed them, and then, with every mass set to 25 u, melted the middle of the stack at 5000 K, held it at 3200 K for 4.5 ps, cooled it to 1400 K in 9 ps and then to 100 K, and relaxed it. r²SCAN at 500 eV (PAW, Γ point, dipole correction) then relaxed it for up to 12 steps, towards 0.12 eV/Å. Atoms tagged 0 stayed where the potentials put them, and those tagged 2 moved as one body. The undoped stacks' and crystalline oxides' values were calculated beforehand in the DFT code, with the same PAW files. A threshold shift is the vacuum step of a blank, which is the same stack with a layer of HfO₂, less this stack's. The blank's layer has as many cations as this one. What HSE06 adds to the blank is taken from a blank with eight. No cell was tested for whether bonds still join the silica to the hafnia.", "check_against_measurements": "At this dose the method failed its check. With La, Al and Y, mean shifts from the blank were 0.165 V off, where predicting no shift gives 0.166, though the three came out in the measured order. From the stack with no layer, which wasn't the check's zero, they were 0.05 V off. The measured values were interpolated or scaled from other doses, and the other elements and quantities are unchecked at this one. No measured shift was compared for Ac. No measured shift was compared for Tl.", "limits": "There is no silicon channel, gate metal or fixed charge, and the layer was put at the interface by hand. The potentials have no explicit long-range electrostatics. PET-MAD's energies favour large dipoles more than r²SCAN's do, so it probably exaggerates differences between layers. The slab's free faces can set its gap. The melt's height is fixed by an assumed volume for each oxide, which the added thickness mostly repeats.", "note": "This is one small glass. Its step scatters from glass to glass by 0.6 to 1.2 V, depending on the layer, so only the mean of many is a prediction. A state's shares are as the DFT code divides it among the atoms, and another division would give other shares.", "zero_of_the_shifts": "The blank only adds HfO₂ to HfO₂, which should shift nothing, yet its vacuum step lies 0.21 ± 0.05 V from that of the stack with no layer, for an unknown cause. So the zero of these shifts is unsure by about that much, and those from the blank were mostly more negative than the measured ones.", "threshold_shift_of_all_cells_V": {"mean": -0.551, "standard_error": 0.073, "cells": 127, "mean_from_the_stack_with_no_layer": -0.332}, "r2SCAN": {"vacuum_step_hafnia_less_silica_eV": -0.746, "slab_gap_eV": 3.974, "highest_filled_state_shares": {"O": 0.68, "Si": 0.0, "Hf": 0.05, "Tl": 0.26, "Ac": 0.01}, "lowest_empty_state_shares": {"O": 0.43, "Si": 0.0, "Hf": 0.56, "Tl": 0.01, "Ac": 0.0}, "threshold_shift_V": -0.177, "largest_force_left_eV_per_angstrom": 0.07, "dopants": {"Ac": {"effective_coordination_number": 6.08, "oxygen_bond_angstrom": 2.526, "share_of_its_oxygens_on_Si": 0.27, "share_of_its_oxygens_on_Hf": 0.82}, "Tl": {"effective_coordination_number": 7.25, "oxygen_bond_angstrom": 2.863, "share_of_its_oxygens_on_Si": 0.44, "share_of_its_oxygens_on_Hf": 0.69}}, "Si_O_Si_bridges": 44, "oxygens_on_one_Si": 8, "O_O_bonds": 0}, "structure_from_the_learned_potentials": {"cell_angstrom": [10.5, 10.5, 28.0], "elements": "O O Si Si Si O O O Si O O Si O O Si O Si O Si Si O O O O O Si O Si O O O O Si O Si Si O O Si O O O O Si O O O O O O Si O O Si O O O O O O Si O Si O Si Si O O O Si Si O O O O O O O Hf O O Hf O Hf O Hf Hf O Hf O Hf Hf O O Hf O O O Hf O O O O O O Hf O O Hf O O Hf O O Hf O Hf O Hf O Hf Hf Hf O Hf O Hf O O O Hf O O O O O O O O O Hf O O Hf O O Tl O Ac Tl O Ac", "tags": "11100011100110011011101000011110000000100010011110101111001111101011100022111121112122111221121122212221122111211111211112212211121212112211111211111111", "positions_angstrom": [[5.263, 8.958, 10.821], [9.69, 0.694, 10.521], [0.643, 6.277, 10.925], [5.177, 0.056, 6.872], [10.236, 8.836, 7.258], [8.065, 0.122, 8.571], [5.455, 4.937, 13.447], [3.649, 0.414, 10.221], [6.612, 1.28, 12.336], [1.141, 4.42, 7.652], [4.697, 5.555, 5.691], [1.31, 3.204, 11.598], [8.195, 1.494, 12.571], [2.021, 5.082, 5.287], [1.091, 3.98, 6.085], [0.087, 0.233, 12.989], [5.53, 7.898, 12.05], [6.965, 6.523, 6.835], [9.068, 9.997, 9.666], [4.65, 4.173, 9.311], [1.03, 6.364, 9.348], [5.476, 10.496, 8.435], [7.972, 6.812, 9.206], [4.266, 1.364, 6.473], [8.49, 2.088, 6.842], [3.159, 6.142, 5.817], [2.283, 10.496, 5.501], [5.198, 10.372, 10.028], [1.015, 4.761, 11.341], [1.806, 2.359, 10.298], [4.142, 7.073, 12.125], [9.384, 10.019, 6.462], [2.674, 8.983, 6.015], [4.204, 9.258, 6.593], [2.622, 1.268, 6.485], [8.585, 3.684, 6.499], [8.774, 4.814, 7.679], [2.877, 6.382, 7.404], [2.917, 1.621, 9.385], [6.706, 0.15, 6.266], [2.934, 7.616, 5.133], [1.292, 8.655, 6.847], [2.236, 2.935, 12.857], [8.154, 0.487, 6.993], [1.854, 2.555, 5.907], [8.358, 8.953, 10.683], [3.213, 4.914, 9.452], [0.7, 6.168, 16.744], [5.456, 4.448, 10.68], [9.471, 7.399, 7.065], [6.085, 4.174, 12.159], [7.084, 4.106, 5.908], [6.878, 7.067, 11.629], [9.721, 1.157, 12.06], [6.304, 0.748, 10.837], [1.565, 7.266, 11.787], [10.009, 3.853, 5.652], [5.543, 4.683, 8.055], [2.579, 8.59, 13.851], [9.581, 6.632, 11.231], [8.205, 7.329, 10.708], [2.475, 6.167, 14.098], [2.73, 7.259, 12.909], [2.164, 1.002, 8.045], [6.071, 9.652, 14.626], [2.068, 5.464, 8.468], [10.268, 2.728, 11.995], [4.167, 2.628, 9.069], [5.727, 2.606, 12.486], [8.352, 6.4, 7.697], [6.032, 5.204, 6.581], [10.206, 9.215, 8.839], [9.388, 3.238, 21.222], [1.882, 10.098, 20.603], [9.799, 1.6, 19.292], [7.48, 9.405, 15.369], [6.102, 0.368, 13.548], [8.411, 7.194, 17.197], [3.325, 8.499, 21.052], [4.941, 10.043, 15.762], [10.129, 5.012, 19.279], [1.884, 7.62, 15.539], [9.967, 8.582, 22.867], [5.962, 3.615, 19.96], [1.913, 1.503, 22.528], [3.094, 1.462, 20.865], [9.051, 3.878, 13.643], [4.915, 5.554, 19.771], [5.919, 4.478, 15.321], [4.142, 3.28, 21.018], [8.7, 1.319, 21.017], [0.511, 10.366, 18.985], [4.845, 3.172, 18.268], [6.824, 4.654, 21.763], [6.068, 10.114, 19.801], [0.764, 3.131, 17.017], [9.779, 6.932, 20.981], [7.226, 7.645, 22.793], [5.95, 6.518, 21.842], [2.998, 1.662, 15.859], [9.893, 10.073, 20.727], [1.518, 3.454, 20.728], [1.994, 8.55, 22.682], [6.819, 1.848, 20.275], [4.384, 0.19, 18.473], [0.64, 6.825, 22.442], [1.736, 6.714, 20.743], [1.916, 1.508, 19.083], [4.078, 5.228, 17.785], [6.882, 0.415, 17.944], [1.906, 4.929, 22.751], [8.016, 9.457, 17.315], [0.298, 8.411, 18.722], [3.987, 4.364, 16.007], [0.6, 3.154, 18.888], [7.5, 4.646, 19.182], [8.733, 5.142, 20.983], [10.42, 8.068, 15.098], [4.666, 1.562, 16.83], [6.033, 2.557, 15.693], [0.836, 6.564, 18.867], [3.037, 5.075, 21.043], [0.525, 3.287, 22.423], [3.071, 8.158, 19.12], [8.396, 8.441, 21.388], [9.909, 1.322, 22.71], [3.961, 8.902, 17.5], [2.365, 5.03, 18.898], [7.968, 4.913, 15.112], [7.393, 10.235, 21.386], [9.52, 6.426, 15.646], [9.929, 5.112, 22.763], [7.817, 8.86, 19.296], [5.41, 8.29, 20.605], [7.462, 6.748, 20.465], [2.171, 9.341, 16.563], [3.955, 6.665, 22.103], [4.321, 10.422, 21.29], [3.413, 6.951, 16.792], [5.989, 5.605, 17.078], [6.964, 6.718, 18.487], [5.857, 8.276, 17.819], [9.794, 10.402, 17.235], [0.701, 10.172, 22.316], [10.325, 5.268, 14.145], [9.881, 2.48, 14.723], [8.293, 2.64, 17.152], [5.728, 8.432, 13.581], [0.619, 0.428, 15.257], [3.337, 0.594, 13.043], [7.686, 4.289, 12.215], [1.872, 3.906, 15.021]]}, "structure_after_r2SCAN": {"cell_angstrom": [10.5, 10.5, 28.0], "elements": "O O Si Si Si O O O Si O O Si O O Si O Si O Si Si O O O O O Si O Si O O O O Si O Si Si O O Si O O O O Si O O O O O O Si O O Si O O O O O O Si O Si O Si Si O O O Si Si O O O O O O O Hf O O Hf O Hf O Hf Hf O Hf O Hf Hf O O Hf O O O Hf O O O O O O Hf O O Hf O O Hf O O Hf O Hf O Hf O Hf Hf Hf O Hf O Hf O O O Hf O O O O O O O O O Hf O O Hf O O Tl O Ac Tl O Ac", "tags": "11100011100110011011101000011110000000100010011110101111001111101011100022111121112122111221121122212221122111211111211112212211121212112211111211111111", "positions_angstrom": [[5.292, 8.976, 10.798], [9.719, 0.697, 10.499], [0.642, 6.314, 10.884], [5.177, 0.056, 6.872], [10.236, 8.836, 7.258], [8.065, 0.122, 8.571], [5.499, 4.977, 13.37], [3.648, 0.427, 10.218], [6.649, 1.278, 12.313], [1.141, 4.42, 7.652], [4.697, 5.555, 5.691], [1.317, 3.246, 11.541], [8.233, 1.491, 12.525], [2.021, 5.082, 5.287], [1.091, 3.98, 6.085], [0.187, 0.302, 12.95], [5.519, 7.88, 11.997], [6.965, 6.523, 6.835], [9.075, 10.004, 9.665], [4.634, 4.157, 9.286], [1.029, 6.398, 9.307], [5.476, 10.496, 8.435], [7.962, 6.83, 9.189], [4.266, 1.364, 6.473], [8.49, 2.088, 6.842], [3.159, 6.142, 5.817], [2.283, 10.496, 5.501], [5.198, 10.393, 10.026], [1.024, 4.798, 11.274], [1.799, 2.39, 10.246], [4.119, 7.074, 12.026], [9.384, 10.019, 6.462], [2.674, 8.983, 6.015], [4.204, 9.258, 6.593], [2.622, 1.268, 6.485], [8.585, 3.684, 6.499], [8.774, 4.814, 7.679], [2.877, 6.382, 7.404], [2.917, 1.625, 9.376], [6.706, 0.15, 6.266], [2.934, 7.616, 5.133], [1.292, 8.655, 6.847], [2.259, 2.98, 12.785], [8.154, 0.487, 6.993], [1.854, 2.555, 5.907], [8.355, 8.966, 10.68], [3.207, 4.907, 9.446], [0.733, 6.073, 16.598], [5.425, 4.398, 10.657], [9.471, 7.399, 7.065], [6.108, 4.169, 12.107], [7.084, 4.106, 5.908], [6.873, 7.057, 11.588], [9.768, 1.184, 12.032], [6.295, 0.798, 10.807], [1.547, 7.326, 11.735], [10.009, 3.853, 5.652], [5.543, 4.683, 8.055], [2.618, 8.618, 13.793], [9.578, 6.643, 11.195], [8.202, 7.342, 10.689], [2.464, 6.194, 14.013], [2.729, 7.291, 12.84], [2.164, 1.002, 8.045], [6.102, 9.587, 14.552], [2.068, 5.464, 8.468], [10.276, 2.765, 11.911], [4.157, 2.622, 9.013], [5.788, 2.612, 12.531], [8.352, 6.4, 7.697], [6.032, 5.204, 6.581], [10.206, 9.215, 8.839], [9.465, 3.099, 21.095], [1.959, 9.96, 20.476], [9.882, 1.464, 19.182], [7.51, 9.295, 15.268], [6.16, 0.304, 13.478], [8.448, 7.112, 17.098], [3.401, 8.36, 20.925], [4.986, 9.984, 15.686], [10.2, 4.859, 19.152], [1.886, 7.638, 15.46], [10.043, 8.443, 22.74], [6.038, 3.492, 19.83], [1.99, 1.365, 22.401], [3.17, 1.323, 20.738], [9.064, 3.899, 13.518], [4.98, 5.446, 19.66], [5.956, 4.438, 15.226], [4.219, 3.142, 20.891], [8.776, 1.18, 20.89], [0.595, 10.211, 18.854], [4.914, 3.107, 18.143], [6.9, 4.516, 21.636], [6.139, 10.002, 19.686], [0.802, 2.82, 16.88], [9.856, 6.793, 20.854], [7.302, 7.506, 22.666], [6.027, 6.38, 21.714], [3.125, 1.654, 15.732], [9.97, 9.935, 20.6], [1.594, 3.315, 20.602], [2.07, 8.411, 22.555], [6.885, 1.725, 20.15], [4.43, 0.121, 18.394], [0.716, 6.686, 22.315], [1.813, 6.575, 20.616], [1.998, 1.38, 18.97], [4.136, 5.219, 17.665], [6.933, 0.306, 17.828], [1.982, 4.79, 22.624], [8.073, 9.348, 17.199], [0.356, 8.259, 18.615], [4.033, 4.355, 15.907], [0.674, 2.991, 18.756], [7.559, 4.538, 19.046], [8.809, 5.003, 20.856], [10.433, 8.05, 15.025], [4.753, 1.51, 16.747], [6.109, 2.517, 15.602], [0.891, 6.414, 18.745], [3.113, 4.936, 20.916], [0.601, 3.148, 22.296], [3.147, 8.034, 19.003], [8.472, 8.303, 21.261], [9.985, 1.183, 22.583], [4.006, 8.856, 17.399], [2.424, 4.9, 18.74], [7.985, 4.904, 15.0], [7.469, 10.096, 21.259], [9.545, 6.402, 15.522], [10.006, 4.974, 22.636], [7.868, 8.727, 19.172], [5.486, 8.151, 20.478], [7.548, 6.619, 20.353], [2.178, 9.329, 16.54], [4.031, 6.526, 21.976], [4.397, 10.284, 21.163], [3.437, 6.923, 16.672], [6.045, 5.561, 16.967], [7.007, 6.652, 18.396], [5.892, 8.207, 17.721], [9.839, 10.283, 17.162], [0.777, 10.033, 22.189], [10.344, 5.281, 14.002], [9.835, 2.522, 14.624], [8.352, 2.594, 17.007], [5.704, 8.367, 13.54], [0.693, 0.536, 15.26], [3.37, 0.633, 13.033], [7.702, 4.298, 12.068], [1.874, 3.928, 14.964]]}, "run_times": ["melt and quench of 2 cells with the learned potential PET-MAD, 64 runs (152 atoms): 2,760 to 8,044 s each on 4 vCPUs (AMD EPYC).", "r²SCAN relaxation, 127 runs (152 atoms): 263 to 1,882 s each on 16 vCPUs (AMD EPYC, Intel Xeon).", "HSE06 single point, 4 runs (152 atoms): 665 to 1,235 s each on 16 vCPUs (AMD EPYC, Intel Xeon)."]}